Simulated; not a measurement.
{"formula": "FeS2", "space_group": "Pa-3", "property": "relaxed structure and ground state", "method": {"name": "r²SCAN-L", "program": "VASP 6.6.1", "in_general": "The crystal is relaxed with density functional theory in VASP, a plane-wave PAW code, using r²SCAN-L, a meta-GGA functional that takes the density's Laplacian in place of the orbitals' kinetic energy, with spin. DFT starts from a learned potential's guess (PET-MAD or PET-OMat) where that lies near the starting structure, and from the starting structure too where the guess goes far. A few collinear magnetic orders are tried wherever a moment survives, and the relaxation keeps the starting symmetry unless such an order lowers it. All this is at 0 K, for perfectly ordered crystals, without zero-point energy, spin–orbit coupling, a Hubbard U or long-range dispersion forces. VASP gives the energies, forces and stresses, and our own optimiser moves the atoms and the cell, with the stress corrected for the finite cutoff. With moments it converges badly in VASP at these settings. In our tests on 16 small magnets a tenth of its runs failed, and only four crystals had a result after four or more hours on 16 CPUs. Four elements that it doesn't take here converged in it to energies that seem too low by over 0.1 eV per atom, and a compound could do the same.", "caveats": ["In our tests this functional took one or more elements, which it isn't run on, to energies that seem too low by over 0.1 eV per atom. A compound could do the same."]}, "structure": {"cell": {"a": 5.43}, "sites": [["Fe", "4a", 0, 0, 0], ["S", "8c", 0.3839, 0.3839, 0.3839]], "relaxed_in": "r²SCAN-L", "starting_structure": "a measured one from the Crystallography Open Database", "before_relaxation": {"space_group": "Pa-3", "cell": {"a": 5.418}, "sites": [["Fe", "4a", 0, 0, 0], ["S", "8c", 0.3848, 0.3848, 0.3848]]}}, "values": {"volume_Å3_per_atom": 13.34, "density_g_per_cm3": 4.98, "formation_energy_eV_per_atom": -0.552, "band_gap_eV": 0.64, "least_direct_gap_eV": 0.7, "magnetic_order": "none"}, "measured": ["Measured at 295 K: a = 5.418 Å (Zuñiga-Puelles et al., Dalton Transactions, 2019; COD 7700358). The relaxed volume is 0.7% larger. In the measured cell, the relaxed fractional coordinates put every atom within 0.01 Å of its measured place."], "notes_on_the_results": {"notes": ["Relaxed FeS₂: space group Pa-3, 12 atoms in the primitive cell, 13.34 Å³ per atom, 4.98 g/cm³", "Neighbours: Fe has 6 S at 2.27 Å [FeS₆ octahedron, angles 86 to 94°]. S has 1 S at 2.18 Å and 3 Fe at 2.27 Å. The shortest Fe–Fe distance is 3.84 Å.", "Formation energy: −0.552 eV per atom, from ferromagnetic bcc Fe (space group Im-3m) and orthorhombic S₈ (space group Fddd).", "Magnetism: no moments. No lower state came from starting with parallel or opposed spins.", "Band gap (r²SCAN-L): 0.64 eV, indirect, from a point near k = (0.45, 0, 0) to Γ. The least direct gap is 0.70 eV, at Γ. Here k is in the reciprocal axes of the conventional cell."]}, "run_times": {"this_calculation": ["VASP, r²SCAN-L single point, 5 runs (12 atoms): from 53 s (54 k-points, light settings) to 3.5 min (128 k-points, spin-polarised, light settings) on 4 vCPUs, summing to 10 min.", "VASP, r²SCAN-L single point, 4 runs (spin-polarised, light settings): from 4.5 min (12 atoms, 128 k-points) to 11 min (24 atoms, 64 k-points) on 16 vCPUs, summing to 28 min.", "The learned potential PET-OMat, finite-difference Hessian to precondition DFT's relaxation (12 atoms): 9 s on 4 vCPUs (AMD EPYC).", "VASP, r²SCAN-L relaxation (12 atoms, 54 k-points, 4 steps): 3.5 min on 4 vCPUs (Intel Xeon).", "VASP, r²SCAN-L single point with band energies (12 atoms, 128 k-points, bands at 78 k-points): 5.8 min on 16 vCPUs (AMD EPYC).", "Together these used 10 vCPU-hours."]}}